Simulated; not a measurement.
{"formula": "Sr3MgNb2O9", "space_group": "P-3m1", "property": "band gap", "method": {"name": "HSE06, without phonons or spin–orbit coupling, but for the values that name the coupling", "program": "dft"}, "notes": ["HSE06's band edges were sought on its k-mesh, at points where the ground state's bands lie at or near their edges, and where its own levels pointed to a narrower gap. So a place that symmetry doesn't fix is usually taken from those bands, and is only rough.", "Coordinates of k are in the reciprocal axes of the conventional cell."], "values": {"band_gap_eV": 4.26, "gap_type": "indirect", "valence_top_at": "A", "conduction_bottom_at": "Γ", "least_direct_gap_eV": 4.5, "least_direct_gap_at": "near k = (0, 0, 0.1)", "band_gap_with_spin_orbit_eV": 4.24}, "structure": {"cell": {"a": 5.66, "c": 6.948}, "sites": [["Sr", "1a", 0, 0, 0], ["Sr", "2d", "1/3", "2/3", 0.3323], ["Mg", "1b", 0, 0, 0.5], ["Nb", "2d", "1/3", "2/3", 0.8189], ["O", "3e", 0.5, 0, 0], ["O", "6i", 0.169, 0.831, 0.6717]], "relaxed_in": "r²SCAN", "starting_structure": "a calculated one, made by putting other elements into a structure from the Materials Project or the Crystallography Open Database and relaxing it with the learned potential PET-OMat"}, "ground_state": {"method": "r²SCAN", "program": "dft", "energy_above_hull_meV_per_atom": 11, "band_gap_eV": 3.28, "magnetic_order": "none"}, "notes_on_the_results": {"notes": ["The gap with spin–orbit coupling is HSE06's, less the 0.02 eV that the coupling takes from the gap in r²SCAN on this structure.", "The remaining notes are on the crystal's structure and ground state.", "The crystal lies 11 meV per atom above another structure of this formula, one from our own calculations in space group P-3c1."], "on_the_method": {"known_error": "In our tests on 35 oxides of early transition metals to which it gave over 4 eV, HSE06's gap was always wider than the measured one, mostly an edge of absorption, by 1.0 eV on average."}}, "run_times": {"this_property": ["HSE06 single point with band energies (15 atoms, 36 k-points, bands at 3 k-points): 14 s on 16 vCPUs (AMD EPYC).", "r²SCAN+SOC single point with band energies (15 atoms, 4×4×4 k-mesh, with a search for the band edges over many further k-points): 6 s on 16 vCPUs (AMD EPYC).", "Together these used 5.3 vCPU-minutes.", "Of these, the runs added for a study of the band edges with spin–orbit coupling (methods run: r²SCAN+SOC) used 96 vCPU-seconds.", "A calculation may also rest on runs that weren't added for it."]}}